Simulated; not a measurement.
{"formula": "CsNbV2O8", "space_group": "P2_1/m", "property": "orbital make-up of the electronic states", "method": {"name": "r²SCAN, with Löwdin's projections of the states", "program": "our DFT code", "known_error": "In our tests on 61 crystals, our DFT code and VASP agreed within 0.05 eV on a centre and 1 point on a share nine times in ten, but another choice of orbitals often changes a share by 10 to 60% of itself, and typically moves a centre by 0.1 eV, or by 0.3 for an early metal's d and 0.7 for a metal's p."}, "notes": ["Our DFT code projects the states on free atoms' orbitals, made orthogonal by Löwdin's method, and our own script averages over energy, so counts and shares are approximate.", "A shell's centre is the mean energy of the middle 80% of its filled states, over all its element's atoms, and its marks are the means around their 10% and 90% points. Its count includes its share of the bonds, so a formally empty shell has one too.", "What a shell has below the lowest energy that is counted, as in the 2s bands of N, O and F, is left out, so its count can be short.", "Energies are from the valence-band top, and states are counted down to −12 eV, or −17 for Cs 5p. A shell may have gaps between its marks, so its centre is a mean and needn't be a level. Weight in a distant band can pull a mark far out, and the centre too.", "The shares of the highest filled and the lowest empty state are means over any states that are degenerate with them. Those within 0.3 eV can differ, since a flatter band nearby can outweigh that state.", "The rest of the states lies in shells that aren't named, such as most elements' outer s, or in no orbital, as between the atoms. Most metals' empty p shells aren't projected on, so their neighbours' counts and shares take in part of that weight.", "The empty d shell of Cs isn't projected on, so the other atoms' shares take in part of that weight.", "These states are calculated without spin–orbit coupling, which would split Cs 5p.", "The remaining notes are on the crystal's structure and ground state.", "In a chromate or an alkali metal's vanadate, the gap in r²SCAN can be too wide, as four were by 15 to 23% in our tests."], "values": {"filled_shells": {"Cs 5p": {"electrons_per_atom": 6.0, "centre_eV": -5.64, "lower_mark_eV": -5.8, "upper_mark_eV": -4.7}, "Nb 4d": {"electrons_per_atom": 2.4, "centre_eV": -3.59, "lower_mark_eV": -4.9, "upper_mark_eV": -1.7}, "V 3d": {"electrons_per_atom": 2.9, "centre_eV": -2.88, "lower_mark_eV": -4.4, "upper_mark_eV": -1.6}, "O 2p": {"electrons_per_atom": 4.8, "centre_eV": -1.99, "lower_mark_eV": -4.1, "upper_mark_eV": -0.4}}, "shares_within_0.3_eV_of_the_valence_band_top_percent": {"O 2p": 98, "V 3d": 1, "the rest": 1}, "shares_within_0.3_eV_of_the_conduction_band_bottom_percent": {"V 3d": 49, "Nb 4d": 33, "O 2p": 15, "the rest": 3}, "shares_of_the_highest_filled_state_percent": {"O 2p": 98, "the rest": 1}, "shares_of_the_lowest_empty_state_percent": {"V 3d": 52, "Nb 4d": 33, "O 2p": 10, "the rest": 5}}, "structure": {"cell": {"a": 9.089, "b": 5.639, "c": 16.676, "beta": 105.87}, "sites": [["Cs", "2e", 0.0836, 0.25, 0.1193], ["Cs", "2e", 0.8979, 0.25, 0.3906], ["Nb", "2e", 0.4229, 0.25, 0.3466], ["Nb", "2e", 0.5599, 0.25, 0.1512], ["V", "2e", 0.1868, 0.25, 0.7932], ["V", "2e", 0.3476, 0.25, 0.5549], ["V", "2e", 0.6682, 0.25, 0.9601], ["V", "2e", 0.8213, 0.25, 0.6602], ["O", "2e", 0.0245, 0.25, 0.7047], ["O", "2e", 0.1312, 0.25, 0.8766], ["O", "2e", 0.1656, 0.25, 0.5462], ["O", "2e", 0.3784, 0.25, 0.4583], ["O", "2e", 0.4582, 0.25, 0.2383], ["O", "2e", 0.6786, 0.25, 0.0643], ["O", "2e", 0.7918, 0.25, 0.561], ["O", "2e", 0.8409, 0.25, 0.9503], ["O", "4f", 0.2554, 0.0056, 0.3096], ["O", "4f", 0.2908, 0.5055, 0.789], ["O", "4f", 0.4261, 0.0041, 0.0886], ["O", "4f", 0.4268, 0.5017, 0.6128]], "relaxed_in": "r²SCAN", "starting_structure": "a calculated one from the Materials Project"}, "ground_state": {"method": "r²SCAN", "program": "our DFT code", "energy_above_hull_meV_per_atom": 0, "magnetic_order": "none"}, "notes_on_the_results": {"notes": ["The highest energy at which Cs 5p holds most of the states is −5.43 eV, and the next band begins 0.45 eV above that."]}, "run_times": {"this_property": ["Our DFT code, r²SCAN single point with density of states (48 atoms, 45 k-points, 280-point k-mesh for the density of states): 3.1 min on 16 vCPUs (AMD EPYC)."]}}